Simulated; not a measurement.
{"formula": "Cs6SrI8", "space_group": "R-3", "property": "Bader charges", "method": {"name": "r²SCAN+rVV10, with Bader's analysis of the density", "program": "our DFT code", "known_error": "In our tests on over 100 crystals, our DFT code's and VASP's mean charges of an element differed by 0.01 e in the median, and by about 0.3 e at most, in perchlorates, where our DFT code's match a calculation with all the electrons."}, "notes": ["A Bader charge is not an oxidation state: in a salt it's usually smaller, and in an alloy it also counts how the atoms share the space.", "Our own script averages the atoms' charges, and gives any maximum of the density on a bond between two like atoms of a non-metal or metalloid to those atoms.", "The values leave out spin–orbit coupling.", "The remaining notes are on the crystal's structure and ground state.", "The gap of a halide in r²SCAN+rVV10 is typically 25 to 35% too narrow, by our tests.", "With spin–orbit coupling a gap in r²SCAN+rVV10 is usually too narrow, so it needn't be nearer the real one than the gap without."], "values": {"mean_charges_e": {"Cs": 0.82, "Sr": 1.54, "I": -0.8}, "mean_basin_volumes_Å3": {"Cs": 40.1, "Sr": 20.5, "I": 57.9}}, "structure": {"cell": {"a": 11.078, "c": 22.136}, "sites": [["Cs", "18f", 0.0157, 0.4068, 0.9199], ["Sr", "3a", 0, 0, 0], ["I", "6c", 0, 0, 0.3436], ["I", "18f", 0.0075, 0.2488, 0.0834]], "relaxed_in": "r²SCAN+rVV10", "starting_structure": "a calculated one from the Alexandria database"}, "ground_state": {"method": "r²SCAN+rVV10", "program": "our DFT code", "energy_above_hull_meV_per_atom": 31, "magnetic_order": "none"}, "notes_on_the_results": {"notes": ["The basins leave out 8% of the cell, where the density is under 0.001 electrons per bohr³."]}, "run_times": {"this_property": ["Our DFT code, r²SCAN+rVV10 single point with Bader charges (15 atoms, 4×4×4 k-mesh): 19 s on 16 vCPUs (Intel Xeon)."]}}